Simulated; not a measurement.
{"formula": "VGa", "space_group": "P4/mmm", "property": "Bader charges", "method": {"name": "r²SCAN, with Bader's analysis of the density", "program": "our DFT code", "known_error": "In our tests on over 100 crystals, our DFT code's and VASP's mean charges of an element differed by 0.01 e in the median, and by about 0.3 e at most, in perchlorates, where our DFT code's match a calculation with all the electrons."}, "notes": ["A Bader charge is not an oxidation state: in a salt it's usually smaller, and in an alloy it also counts how the atoms share the space.", "Our own script averages the atoms' charges, and gives any maximum of the density on a bond between two like atoms of a non-metal or metalloid to those atoms.", "Electrons between the atoms, as in an electride, count as an atom's unless the density has a maximum there.", "The remaining notes are on the crystal's structure and ground state.", "r²SCAN can give a metal moments that are too large, or that the real one lacks, and can choose the wrong order.", "r²SCAN's large moments on V made several metals' volumes over 5% too large in our tests."], "caution": "The crystal's structure or ground state is in some doubt; see the notes after the results.", "structure": {"cell": {"a": 2.726, "c": 3.866}, "sites": [["V", "1a", 0, 0, 0], ["Ga", "1d", 0.5, 0.5, 0.5]], "relaxed_in": "r²SCAN", "starting_structure": "a calculated one from the Alexandria database"}, "values": {"mean_charges_e": {"V": 0.67, "Ga": -0.67}, "mean_basin_volumes_Å3": {"V": 12.0, "Ga": 16.7}}, "ground_state": {"method": "r²SCAN", "program": "our DFT code", "energy_above_hull_meV_per_atom": 0, "magnetic_order": "antiferromagnetic"}, "notes_on_the_results": {"notes": ["The remaining notes are on the crystal's structure and ground state.", "Learned potentials relaxed some other structures of this formula and put them higher, and DFT didn't calculate them, so one may still be lower."]}, "run_times": {"this_property": ["Our DFT code, r²SCAN single point with Bader charges (4 atoms, 3,456 k-points, spin-polarised): 35 s on 4 vCPUs (AMD EPYC)."]}}